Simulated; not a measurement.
{"formula": "ZnGa3Sb4", "space_group": "I-42m", "property": "Bader charges", "method": {"name": "r²SCAN+rVV10, with Bader's analysis of the density", "program": "our DFT code", "known_error": "In our tests on over 100 crystals, our DFT code's and VASP's mean charges of an element differed by 0.01 e in the median, and by about 0.3 e at most, in perchlorates, where our DFT code's match a calculation with all the electrons."}, "notes": ["A Bader charge is not an oxidation state: in a salt it's usually smaller, and in an alloy it also counts how the atoms share the space.", "Our own script averages the atoms' charges, and gives any maximum of the density on a bond between two like atoms of a non-metal or metalloid to those atoms.", "Electrons between the atoms, as in an electride, count as an atom's unless the density has a maximum there.", "The values leave out spin–orbit coupling."], "structure": {"cell": {"a": 6.078, "c": 12.158}, "sites": [["Zn", "2a", 0, 0, 0], ["Ga", "2b", 0, 0, 0.5], ["Ga", "4d", 0, 0.5, 0.25], ["Sb", "8i", 0.2477, 0.2477, 0.1236]], "relaxed_in": "r²SCAN+rVV10", "starting_structure": "a calculated one from the Alexandria database"}, "values": {"mean_charges_e": {"Zn": 0.27, "Ga": 0.33, "Sb": -0.32}, "mean_basin_volumes_Å3": {"Zn": 18.7, "Ga": 20.8, "Sb": 35.8}}, "ground_state": {"method": "r²SCAN+rVV10", "program": "our DFT code", "energy_above_hull_meV_per_atom": 32, "magnetic_order": "none"}, "run_times": {"this_property": ["Our DFT code, r²SCAN+rVV10 single point with Bader charges (8 atoms, 392 k-points): 39 s on 4 vCPUs (AMD EPYC)."]}}